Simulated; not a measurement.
{"material": "amorphous SiO₂/largely crystalline HfO₂ with an oxide layer of 75% La and 25% B", "family": "dipole layers between amorphous silica and largely crystalline hafnia", "design": {"dopant": "B", "codopant": "La", "share": 75}, "added_cations_1e14_per_cm2": {"B": 1.81, "La": 5.44}, "method": "Learned potentials made this structure. NEP89 quenched the two films, and PET-MAD relaxed them, and then, with every mass set to 25 u, melted the middle of the stack at 5000 K, held it at 3200 K for 4.5 ps, cooled it to 1400 K in 9 ps and then to 100 K, and relaxed it. r²SCAN at 500 eV (PAW, Γ point, dipole correction) then relaxed it for up to 12 steps, towards 0.12 eV/Å. Atoms tagged 0 stayed where the potentials put them, and those tagged 2 moved as one body. The undoped stacks' and crystalline oxides' values were calculated beforehand in the DFT code, with the same PAW files. A threshold shift is the vacuum step of a blank, which is the same stack with a layer of HfO₂, less this stack's.", "check_against_measurements": "This method missed its check: for six elements, differences between mean shifts were 0.32 V off, where 0.25 was allowed and predicting no change gives 0.44. That supports a large change's direction, and not its size. The other quantities are unchecked.", "limits": "There is no silicon channel, gate metal or fixed charge, and the layer was put at the interface by hand. The potentials have no explicit long-range electrostatics. PET-MAD's energies favour large dipoles more than r²SCAN's do, so it probably exaggerates differences between layers. The slab's free faces can set its gap. The melt's height is fixed by an assumed volume for each oxide, which the added thickness mostly repeats.", "note": "This is one small glass. Its step scatters from glass to glass by 0.6 to 1.2 V, depending on the layer, so only the mean of many is a prediction. A state's shares are as the DFT code divides it among the atoms, and another division would give other shares.", "zero_of_the_shifts": "The blank only adds HfO₂ to HfO₂, which should shift nothing, yet its vacuum step lies 0.26 ± 0.05 V from that of the stack with no layer, for an unknown cause. So the zero of these shifts is unsure by about that much, and those from the blank were mostly more negative than the measured ones.", "threshold_shift_of_all_cells_V": {"mean": -0.609, "standard_error": 0.068, "cells": 127, "mean_from_the_stack_with_no_layer": -0.345}, "r2SCAN": {"vacuum_step_hafnia_less_silica_eV": -1.071, "slab_gap_eV": 4.385, "highest_filled_state_shares": {"O": 0.94, "Si": 0.0, "Hf": 0.03, "La": 0.02, "B": 0.01}, "lowest_empty_state_shares": {"O": 0.39, "Si": 0.0, "Hf": 0.61, "La": 0.0, "B": 0.0}, "threshold_shift_V": -0.619, "largest_force_left_eV_per_angstrom": 0.096, "dopants": {"B": {"effective_coordination_number": 2.97, "oxygen_bond_angstrom": 1.374, "share_of_its_oxygens_on_Si": 0.17, "share_of_its_oxygens_on_Hf": 0.33}, "La": {"effective_coordination_number": 4.87, "oxygen_bond_angstrom": 2.387, "share_of_its_oxygens_on_Si": 0.41, "share_of_its_oxygens_on_Hf": 0.41}}, "Si_O_Si_bridges": 44, "oxygens_on_one_Si": 8, "O_O_bonds": 0}, "structure_from_the_learned_potentials": {"cell_angstrom": [10.5, 10.5, 29.0], "elements": "O O O O O O O O O Si O O Si Si O Si Si Si O O O O O O O Si O O O O O Si O O O O O O O O O O Si Si Si O Si O O O Si O O O Si Si O O Si Si Si O Si O Si Si O O Si O Si Si O Hf O O O O O O O Hf Hf O O O Hf Hf O Hf O O O Hf Hf O Hf O O O Hf O O O O O O Hf O O O O Hf O O Hf O Hf Hf O O O O Hf O Hf O O O O O Hf O Hf Hf O Hf Hf O Hf O Hf O O O La O La La O La O B O O O O O La O O La B O", "tags": "10010001001010111010110111011000110111100011001000000010111011111011000022212112122111212112221111111212121121222111112212211211122222122122212211111111111111111111", "positions_angstrom": [[0.56, 2.984, 9.463], [7.977, 2.748, 6.721], [0.426, 9.484, 7.303], [2.301, 9.455, 14.054], [2.584, 2.646, 5.593], [4.185, 0.449, 6.054], [9.515, 9.741, 5.116], [1.593, 5.466, 9.763], [2.039, 4.202, 7.62], [7.746, 1.691, 7.916], [0.648, 9.862, 12.136], [6.371, 1.012, 7.459], [1.692, 1.852, 9.116], [0.568, 9.525, 5.677], [5.147, 3.575, 10.379], [5.307, 4.984, 9.514], [0.837, 4.202, 10.522], [9.56, 9.828, 8.091], [7.035, 10.143, 9.99], [1.297, 8.131, 5.179], [8.402, 6.247, 9.945], [4.77, 0.777, 9.811], [8.597, 4.931, 5.479], [10.065, 7.296, 11.688], [7.564, 2.119, 9.482], [2.622, 2.767, 12.78], [0.085, 3.268, 6.091], [7.94, 5.902, 12.527], [5.634, 6.111, 10.607], [8.351, 9.051, 7.335], [9.152, 0.88, 7.921], [5.559, 10.349, 6.712], [3.9, 2.039, 11.997], [9.971, 4.687, 11.231], [2.138, 6.81, 7.355], [1.229, 0.631, 10.058], [9.864, 9.401, 9.628], [6.802, 1.446, 12.041], [1.768, 3.715, 11.78], [9.245, 4.48, 8.063], [2.243, 1.184, 7.746], [7.773, 6.522, 7.43], [9.105, 6.087, 11.398], [4.922, 7.374, 11.356], [9.147, 3.828, 6.555], [1.614, 5.299, 5.296], [4.299, 2.179, 10.42], [8.038, 7.598, 5.094], [1.598, 0.23, 5.344], [6.657, 4.666, 8.69], [1.607, 3.85, 6.101], [4.051, 5.562, 8.613], [10.165, 6.702, 6.459], [6.602, 9.758, 5.572], [7.614, 1.032, 10.726], [1.216, 6.734, 6.02], [1.711, 1.559, 13.33], [6.016, 5.545, 14.169], [5.497, 9.836, 9.502], [2.69, 1.112, 6.176], [6.868, 6.734, 13.511], [3.464, 6.952, 11.776], [10.452, 10.417, 10.757], [4.855, 8.691, 10.408], [1.225, 0.04, 13.572], [8.066, 5.465, 8.611], [3.005, 2.627, 9.619], [9.184, 0.828, 11.166], [8.619, 6.443, 6.058], [5.19, 9.317, 7.944], [2.451, 5.576, 8.368], [8.099, 9.102, 5.723], [5.529, 3.907, 22.089], [4.06, 7.408, 23.476], [2.764, 2.161, 23.851], [1.65, 2.196, 20.224], [5.206, 9.157, 23.902], [4.234, 8.3, 18.765], [9.411, 5.677, 19.966], [8.059, 3.909, 21.899], [6.855, 3.908, 18.284], [6.646, 5.657, 22.38], [1.395, 2.16, 22.376], [1.706, 3.788, 18.142], [6.889, 5.692, 20.204], [1.749, 7.261, 18.315], [1.396, 9.159, 22.374], [0.34, 5.589, 18.459], [10.457, 2.157, 23.903], [2.925, 0.588, 19.795], [9.657, 7.403, 18.109], [2.765, 9.162, 23.849], [2.763, 5.664, 23.85], [4.059, 0.407, 23.479], [8.305, 3.919, 19.741], [4.486, 0.39, 18.509], [2.985, 3.841, 19.732], [5.91, 7.749, 12.596], [9.658, 3.934, 18.172], [4.202, 2.238, 20.146], [5.85, 9.305, 18.165], [2.809, 7.409, 21.892], [1.908, 9.18, 20.193], [5.204, 5.657, 23.902], [1.652, 0.511, 18.283], [8.014, 5.66, 23.856], [6.905, 2.177, 20.274], [5.655, 2.132, 18.706], [0.279, 3.91, 22.09], [6.88, 9.171, 20.144], [0.28, 7.41, 22.089], [10.458, 9.159, 23.902], [9.31, 7.409, 23.482], [9.671, 0.177, 18.22], [9.39, 2.106, 19.828], [5.658, 5.596, 18.381], [0.773, 5.505, 16.402], [0.499, 9.158, 18.565], [4.058, 3.907, 23.48], [8.06, 0.409, 21.897], [9.469, 9.052, 20.069], [8.016, 2.161, 23.857], [8.061, 7.408, 21.898], [0.173, 2.073, 18.193], [1.631, 5.541, 20.2], [6.647, 2.159, 22.382], [6.855, 7.376, 18.145], [6.99, 0.554, 18.221], [4.396, 6.146, 16.91], [2.809, 0.41, 21.893], [5.531, 0.409, 22.09], [9.312, 0.408, 23.48], [0.281, 0.409, 22.086], [1.394, 5.661, 22.376], [2.98, 7.254, 19.839], [5.206, 2.158, 23.906], [6.647, 9.159, 22.379], [8.338, 0.319, 19.768], [5.533, 7.408, 22.089], [9.309, 3.908, 23.483], [8.015, 9.162, 23.855], [8.247, 7.389, 19.735], [2.807, 3.909, 21.895], [10.456, 5.659, 23.904], [0.893, 8.955, 16.61], [3.108, 4.456, 16.123], [10.486, 6.846, 14.557], [3.128, 8.295, 16.27], [6.435, 10.424, 14.397], [5.827, 1.954, 14.777], [9.259, 8.354, 15.85], [8.42, 0.217, 15.595], [9.666, 0.796, 15.49], [4.371, 3.658, 18.045], [2.29, 6.478, 14.904], [10.217, 1.79, 16.228], [5.349, 9.316, 16.235], [10.406, 0.102, 14.502], [1.535, 7.475, 12.702], [4.189, 5.605, 19.78], [3.354, 3.623, 13.912], [5.833, 3.447, 13.231], [0.957, 6.279, 15.302], [7.555, 7.846, 14.46]]}, "structure_after_r2SCAN": {"cell_angstrom": [10.5, 10.5, 29.0], "elements": "O O O O O O O O O Si O O Si Si O Si Si Si O O O O O O O Si O O O O O Si O O O O O O O O O O Si Si Si O Si O O O Si O O O Si Si O O Si Si Si O Si O Si Si O O Si O Si Si O Hf O O O O O O O Hf Hf O O O Hf Hf O Hf O O O Hf Hf O Hf O O O Hf O O O O O O Hf O O O O Hf O O Hf O Hf Hf O O O O Hf O Hf O O O O O Hf O Hf Hf O Hf Hf O Hf O Hf O O O La O La La O La O B O O O O O La O O La B O", "tags": "10010001001010111010110111011000110111100011001000000010111011111011000022212112122111212112221111111212121121222111112212211211122222122122212211111111111111111111", "positions_angstrom": [[0.556, 2.984, 9.462], [7.977, 2.748, 6.721], [0.426, 9.484, 7.303], [2.313, 9.449, 14.046], [2.584, 2.646, 5.593], [4.185, 0.449, 6.054], [9.515, 9.741, 5.116], [1.592, 5.462, 9.759], [2.039, 4.202, 7.62], [7.746, 1.691, 7.916], [0.647, 9.862, 12.13], [6.371, 1.012, 7.459], [1.689, 1.853, 9.118], [0.568, 9.525, 5.677], [5.14, 3.586, 10.374], [5.309, 4.992, 9.514], [0.839, 4.201, 10.523], [9.56, 9.828, 8.091], [7.03, 10.133, 9.98], [1.297, 8.131, 5.179], [8.424, 6.263, 9.924], [4.768, 0.786, 9.794], [8.597, 4.931, 5.479], [10.095, 7.323, 11.65], [7.564, 2.119, 9.479], [2.624, 2.759, 12.774], [0.085, 3.268, 6.091], [7.962, 5.937, 12.496], [5.656, 6.134, 10.582], [8.351, 9.051, 7.335], [9.152, 0.88, 7.921], [5.559, 10.349, 6.712], [3.89, 2.037, 11.978], [9.978, 4.701, 11.232], [2.138, 6.81, 7.355], [1.219, 0.628, 10.05], [9.859, 9.396, 9.624], [6.779, 1.438, 12.015], [1.766, 3.705, 11.778], [9.245, 4.48, 8.063], [2.243, 1.184, 7.746], [7.773, 6.522, 7.43], [9.13, 6.115, 11.375], [4.925, 7.377, 11.34], [9.147, 3.828, 6.555], [1.614, 5.299, 5.296], [4.299, 2.187, 10.409], [8.038, 7.598, 5.094], [1.598, 0.23, 5.344], [6.657, 4.666, 8.69], [1.607, 3.85, 6.101], [4.051, 5.562, 8.613], [10.165, 6.702, 6.459], [6.602, 9.758, 5.572], [7.607, 1.02, 10.715], [1.216, 6.734, 6.02], [1.71, 1.547, 13.313], [6.052, 5.554, 14.133], [5.487, 9.84, 9.503], [2.69, 1.112, 6.176], [6.889, 6.751, 13.471], [3.484, 6.925, 11.782], [10.444, 10.411, 10.755], [4.826, 8.707, 10.412], [1.228, 0.028, 13.562], [8.066, 5.465, 8.611], [3.004, 2.629, 9.607], [9.175, 0.823, 11.158], [8.619, 6.443, 6.058], [5.19, 9.317, 7.944], [2.451, 5.576, 8.368], [8.099, 9.102, 5.723], [5.538, 3.849, 22.076], [4.068, 7.35, 23.463], [2.772, 2.103, 23.838], [1.652, 2.144, 20.202], [5.214, 9.1, 23.889], [4.211, 8.277, 18.763], [9.408, 5.633, 19.957], [8.067, 3.851, 21.886], [6.86, 3.859, 18.268], [6.654, 5.6, 22.367], [1.403, 2.103, 22.363], [1.703, 3.746, 18.127], [6.883, 5.64, 20.186], [1.743, 7.207, 18.297], [1.405, 9.102, 22.361], [0.328, 5.543, 18.451], [10.466, 2.1, 23.89], [2.922, 0.537, 19.781], [9.643, 7.358, 18.106], [2.773, 9.104, 23.836], [2.771, 5.606, 23.837], [4.068, 0.35, 23.466], [8.302, 3.87, 19.722], [4.485, 0.344, 18.513], [2.987, 3.797, 19.718], [5.927, 7.764, 12.563], [9.657, 3.885, 18.168], [4.199, 2.194, 20.132], [5.838, 9.256, 18.16], [2.818, 7.352, 21.879], [1.896, 9.128, 20.184], [5.212, 5.599, 23.888], [1.656, 0.454, 18.27], [8.022, 5.602, 23.842], [6.908, 2.122, 20.259], [5.648, 2.083, 18.702], [0.288, 3.852, 22.077], [6.875, 9.118, 20.133], [0.289, 7.352, 22.076], [10.466, 9.101, 23.889], [9.318, 7.351, 23.469], [9.663, 0.129, 18.216], [9.387, 2.056, 19.818], [5.648, 5.541, 18.368], [0.739, 5.472, 16.385], [0.485, 9.114, 18.573], [4.066, 3.849, 23.467], [8.068, 0.351, 21.884], [9.463, 8.999, 20.07], [8.024, 2.103, 23.843], [8.069, 7.35, 21.884], [0.171, 2.022, 18.194], [1.628, 5.486, 20.187], [6.655, 2.102, 22.368], [6.84, 7.332, 18.134], [6.982, 0.498, 18.218], [4.383, 6.11, 16.91], [2.817, 0.352, 21.88], [5.54, 0.352, 22.076], [9.32, 0.35, 23.467], [0.289, 0.351, 22.072], [1.403, 5.603, 22.363], [2.967, 7.206, 19.823], [5.214, 2.1, 23.893], [6.656, 9.101, 22.366], [8.329, 0.273, 19.757], [5.542, 7.35, 22.075], [9.318, 3.851, 23.47], [8.023, 9.104, 23.841], [8.235, 7.339, 19.722], [2.815, 3.852, 21.882], [10.465, 5.602, 23.891], [0.877, 8.917, 16.615], [3.071, 4.416, 16.128], [10.464, 6.826, 14.544], [3.118, 8.263, 16.273], [6.434, 10.407, 14.389], [5.822, 1.941, 14.769], [9.246, 8.311, 15.862], [8.437, 0.189, 15.578], [9.684, 0.769, 15.486], [4.374, 3.627, 18.037], [2.266, 6.445, 14.897], [10.234, 1.759, 16.23], [5.34, 9.289, 16.23], [10.426, 0.084, 14.501], [1.547, 7.476, 12.7], [4.183, 5.569, 19.765], [3.353, 3.601, 13.916], [5.858, 3.449, 13.235], [0.932, 6.252, 15.289], [7.553, 7.865, 14.428]]}, "run_times": ["melt and quench of 2 cells with the learned potential PET-MAD, 64 runs (164 atoms): 2,073 to 5,187 s each on 4 vCPUs (AMD EPYC, Intel Xeon).", "r²SCAN relaxation, 127 runs (164 atoms): 141 to 1,256 s each on 16 vCPUs (AMD EPYC, Intel Xeon).", "HSE06 single point, 4 runs (164 atoms): 614 to 1,033 s each on 16 vCPUs (Intel Xeon)."]}